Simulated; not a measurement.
{"formula": "MoZnAl2", "space_group": "I4/mmm", "property": "relaxed structure and formation energy", "method": {"name": "r²SCAN", "program": "dft", "known_error": "On alloys and other crystals with few anions or none in our tests, it missed measured formation enthalpies by 0.05 eV per atom and volumes by 1.5% on average. Its competing phases and elements may have used one too. Put on one zero, their energies agreed within 0.13 meV per atom in nine of ten, but about one magnetic run in fifty ended in another state."}, "notes": ["A learned potential took the relaxation's first steps, and DFT finished it. No distortion of lower symmetry was looked for, except any that an order of spins or orbitals brings, so the crystal may be unstable against one.", "The hull is built from a list of measured and predicted phases of these elements, in the same method. Most of those were relaxed by a learned potential and then loosely by DFT, which in a few left the potential's cell as it was.", "In our tests the cohesive energies of 22 transition metals missed by 0.4 eV per atom on average, and a compound carries its elements' errors in proportion.", "The states at the Fermi level are averaged over about 0.1 eV.", "The formation energy is relative to bcc Mo, hcp Zn and fcc Al.", "Our list of phases has no other structure of this formula, so none was compared."], "structure": {"cell": {"a": 3.762, "c": 8.27}, "sites": [["Mo", "2a", 0, 0, 0], ["Zn", "2b", 0, 0, 0.5], ["Al", "4d", 0, 0.5, 0.25]], "relaxed_in": "r²SCAN", "before_relaxation": {"source": "a calculated one from the Alexandria database", "space_group": "I4/mmm", "cell": {"a": 3.788, "c": 8.331}, "sites": [["Mo", "2a", 0, 0, 0], ["Zn", "2b", 0, 0, 0.5], ["Al", "4d", 0, 0.5, 0.25]]}}, "values": {"formation_energy_eV_per_atom": -0.302, "energy_above_hull_meV_per_atom": 0, "cohesive_energy_eV_per_atom": 3.87, "band_gap_eV": 0.0, "states_at_fermi_level_per_eV_per_atom": 0.07, "unenhanced_sommerfeld_coefficient_mJ_per_K2_per_mol_of_atoms": 0.16, "density_g_per_cm3": 6.11, "volume_Å3_per_atom": 14.63, "magnetic_order": "none", "dimensions_of_bonding": 3, "is_polar": false, "nearest_neighbours_Å": {"Al–Al": 2.66, "Mo–Zn": 2.66}, "neighbours": {"Mo": "4 Zn at 2.66 Å and 8 Al at 2.80 Å [cuboctahedron]", "Zn": "4 Mo at 2.66 Å and 8 Al at 2.80 Å [cuboctahedron]", "Al": "4 Al at 2.66 Å, 4 Mo at 2.80 Å and 4 Zn at 2.80 Å [cuboctahedron]"}, "shortest_distances_of_other_pairs_Å": {"Mo–Mo": 3.76, "Zn–Zn": 3.76}, "lowest_mixture_of_other_formulas": [{"formula": "Mo3Al8", "space_group": "C2/m", "share_of_atoms": 0.617, "formation_energy_eV_per_atom": -0.372, "structure_is_from": "the Materials Project"}, {"formula": "Mo3Zn7Al2", "space_group": "I4/mmm", "share_of_atoms": 0.252, "formation_energy_eV_per_atom": -0.155, "structure_is_from": "our own calculations"}, {"formula": "Mo2Zn11Al", "space_group": "Amm2", "share_of_atoms": 0.131, "formation_energy_eV_per_atom": -0.101, "structure_is_from": "our own calculations"}], "energy_above_that_mixture_meV_per_atom": -20}, "notes_on_the_results": {"notes": ["The relaxed crystal is itself among the listed phases, one from Alexandria.", "No lower state came from starting with parallel spins.", "Its electrons could fill whole bands, but these overlap the next by at least 1.07 eV."]}, "run_times": {"relaxation_and_ground_state": ["The learned potential PET-MAD, first guess at the structure, which DFT may not use (4 atoms): 13 s on 4 vCPUs (AMD EPYC).", "r²SCAN single point, 4 runs (4 atoms): from 3 s to 10 s (both of those: 600 k-points, spin-polarised, light settings) on 4 vCPUs, summing to 23 s.", "r²SCAN relaxation (4 atoms, 600 k-points, 5 steps): 7 s on 4 vCPUs (AMD EPYC).", "r²SCAN relaxation (4 atoms, 3,888 k-points, 5 steps): 7 s on 16 vCPUs (AMD EPYC).", "r²SCAN single point with band energies (4 atoms, 864 k-points, bands at 336 k-points): 13 s on 4 vCPUs (Intel Xeon Platinum 8259CL).", "Together these used 5.6 vCPU-minutes."]}}